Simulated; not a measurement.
{"material": "amorphous Si₀.₈Sc₀.₂O₁.₉ on Si", "family": "amorphous insulators on silicon, germanium and other cubic channels", "design": {"channel": "Si", "host": "Si", "guest": "Sc", "share": 0.2, "nitrogen": 0}, "what": "one cell of amorphous Si₀.₈Sc₀.₂O₁.₉", "formula": "Sc8O76Si32", "method": "Quenched from the melt with the learned potential PET-MAD, which also gave the vibrations, and relaxed with its cell in r²SCAN (our DFT code). The gap with vibrations is from one snapshot, so its difference from the gap at rest is noisy. A gap is at Γ. It passes over one filled level for every 20 anions, and up to as many empty ones that are spread over fewer than ten atoms. The optical permittivity is from r²SCAN in VASP.", "check_against_measurements": {"summary": "This method failed its check, against internal photoemission from one group on 12 channels and photoemission from seven groups on silicon. Between channels, a change in the insulator's conduction edge over the channel's valence edge was 0.68 eV off (root mean square), where 0.5 was allowed and predicting no change gives 0.70. A change of insulator was 0.69 eV off for electrons, against 0.64, and 0.87 for holes, against 0.92. Without silica, both were about twice as far off as predicting no change. Against internal photoemission, the conduction edges of insulators other than silica lay 0.5 eV too low on silicon, on average, and 0.5 eV too high on germanium. Barriers for holes were 0.7 eV too high on average, and Al₂O₃'s and HfO₂'s on silicon 0.9 to 2.3 eV too high. Nine of the alloy channels weren't compared, SiGe among them. The channel's gap, which the barrier for electrons subtracts, is unchecked, as are the density, the permittivity and the bonds.", "properties": {}}, "caveats": ["By our own rule, a cell is partly crystallised if its cations' strongest Bragg peak is over half a perfect crystal's. Glassy ones have 0.15 to 0.4 of it, and some lie between.", "The hybrid's gaps of these glasses can miss those of real films by about 2 eV either way. Silica's is 9.9 eV against a measured 8.9 (Afanas'ev and Stesmans, 2000)."], "quench_ps": 13.8, "partly_crystallised": false, "density_g_cm3": 2.416, "optical_permittivity_zz": 2.423, "gap_ev": {"r2scan": 5.245, "hse06": 6.377, "dielectric_dependent_pbe0": 8.797, "dielectric_dependent_pbe0_with_vibrations": 8.949}, "cations": {"Sc": {"anions_around": 5.25, "median_bond_angstrom": 2.064}, "Si": {"anions_around": 4.0, "median_bond_angstrom": 1.621}}, "largest_force_left_ev_angstrom": 0.032, "structure_from_learned_potential": {"lattice_angstrom": [[12.035, 0.0, 0.0], [0.0, 12.035, 0.0], [0.0, 0.0, 12.035]], "sites_fractional": [["O", 0.1316, 0.3322, 0.9707], ["Sc", 0.1759, 0.6067, 0.2378], ["O", 0.3028, 0.732, 0.9859], ["O", 0.9949, 0.4016, 0.3661], ["Si", 0.1001, 0.2577, 0.8683], ["O", 0.6151, 0.9067, 0.7918], ["Si", 0.8268, 0.8237, 0.9806], ["O", 0.6735, 0.6447, 0.4567], ["Si", 0.4246, 0.5802, 0.7011], ["O", 0.2983, 0.7133, 0.2906], ["O", 0.1762, 0.8785, 0.2318], ["Si", 0.6322, 0.5481, 0.1267], ["O", 0.3593, 0.9371, 0.3392], ["Si", 0.6238, 0.9066, 0.3644], ["O", 0.7003, 0.8786, 0.995], ["O", 0.6097, 0.8531, 0.2428], ["Si", 0.1549, 0.8685, 0.7353], ["Si", 0.9069, 0.1899, 0.5658], ["O", 0.9681, 0.8722, 0.288], ["Si", 0.134, 0.1722, 0.2709], ["O", 0.099, 0.0559, 0.3326], ["O", 0.22, 0.1587, 0.1673], ["O", 0.5823, 0.8402, 0.47], ["O", 0.8604, 0.7119, 0.0522], ["O", 0.2081, 0.9347, 0.9864], ["Si", 0.0485, 0.3545, 0.6364], ["O", 0.5362, 0.189, 0.6149], ["O", 0.3091, 0.5799, 0.6267], ["Si", 0.2074, 0.5361, 0.5529], ["O", 0.8986, 0.0632, 0.514], ["O", 0.8108, 0.4909, 0.416], ["Si", 0.8452, 0.4219, 0.0408], ["O", 0.1246, 0.8332, 0.6084], ["O", 0.9561, 0.7783, 0.4809], ["O", 0.3833, 0.1078, 0.0353], ["O", 0.3761, 0.3089, 0.1084], ["O", 0.3716, 0.8582, 0.1422], ["Si", 0.9558, 0.7506, 0.3458], ["Si", 0.3016, 0.8414, 0.2611], ["O", 0.3876, 0.3645, 0.5002], ["O", 0.5218, 0.4704, 0.1222], ["Si", 0.5771, 0.5783, 0.5196], ["Si", 0.3801, 0.4687, 0.4104], ["O", 0.2522, 0.5177, 0.4251], ["Sc", 0.1611, 0.4834, 0.0205], ["Sc", 0.259, 0.2525, 0.5063], ["Si", 0.0057, 0.3735, 0.2335], ["O", 0.8363, 0.6938, 0.3198], ["O", 0.0355, 0.8815, 0.8013], ["O", 0.321, 0.1492, 0.6403], ["O", 0.9523, 0.4302, 0.5809], ["Sc", 0.8527, 0.1937, 0.8519], ["O", 0.0543, 0.6668, 0.3224], ["O", 0.046, 0.3369, 0.7684], ["Si", 0.4441, 0.0995, 0.5854], ["Sc", 0.5195, 0.3514, 0.6164], ["O", 0.776, 0.0534, 0.8693], ["O", 0.0108, 0.6882, 0.8956], ["O", 0.0426, 0.2306, 0.5748], ["O", 0.6769, 0.5567, 0.2545], ["Sc", 0.5584, 0.8198, 0.0964], ["Si", 0.7516, 0.5967, 0.3575], ["O", 0.0287, 0.2411, 0.2276], ["Si", 0.3127, 0.8612, 0.0167], ["Si", 0.3974, 0.4341, 0.1547], ["O", 0.2091, 0.197, 0.8156], ["O", 0.4579, 0.4541, 0.725], ["O", 0.1697, 0.406, 0.5928], ["O", 0.1997, 0.242, 0.3665], ["O", 0.8556, 0.2021, 0.6863], ["O", 0.7282, 0.4883, 0.0534], ["O", 0.0852, 0.6395, 0.0898], ["O", 0.8896, 0.3915, 0.1662], ["Si", 0.3484, 0.1823, 0.1402], ["Si", 0.2798, 0.6726, 0.867], ["O", 0.9573, 0.7133, 0.6845], ["O", 0.4703, 0.5622, 0.4377], ["O", 0.3903, 0.121, 0.4583], ["O", 0.2991, 0.5164, 0.1163], ["O", 0.7574, 0.9449, 0.3857], ["Si", 0.4476, 0.0412, 0.941], ["O", 0.1074, 0.4482, 0.1903], ["Si", 0.0666, 0.9552, 0.2459], ["Sc", 0.5878, 0.8646, 0.6335], ["O", 0.4019, 0.6541, 0.8093], ["Si", 0.9729, 0.6416, 0.0167], ["O", 0.0397, 0.0235, 0.1366], ["Si", 0.8075, 0.9677, 0.5051], ["O", 0.2242, 0.7688, 0.788], ["O", 0.4295, 0.9068, 0.958], ["O", 0.2133, 0.5602, 0.8827], ["O", 0.7507, 0.9201, 0.6098], ["Si", 0.2807, 0.1005, 0.7616], ["O", 0.8506, 0.2744, 0.4752], ["O", 0.5252, 0.6475, 0.6291], ["Si", 0.6713, 0.9754, 0.8889], ["O", 0.9212, 0.9118, 0.9996], ["O", 0.6205, 0.4575, 0.5557], ["O", 0.4663, 0.9744, 0.6145], ["O", 0.5967, 0.6692, 0.0812], ["Si", 0.8979, 0.401, 0.4575], ["O", 0.5792, 0.0561, 0.951], ["O", 0.104, 0.6193, 0.5548], ["Sc", 0.0523, 0.0003, 0.9809], ["O", 0.5605, 0.028, 0.3629], ["O", 0.396, 0.0797, 0.8242], ["Si", 0.4304, 0.0518, 0.3463], ["O", 0.0148, 0.1543, 0.8952], ["O", 0.392, 0.4208, 0.2891], ["O", 0.9414, 0.511, 0.9966], ["Si", 0.0372, 0.7342, 0.5786], ["O", 0.8293, 0.792, 0.8468], ["O", 0.8348, 0.3205, 0.9555], ["Si", 0.9546, 0.7691, 0.8058], ["O", 0.4191, 0.1378, 0.2455], ["O", 0.2117, 0.9888, 0.7394]]}, "structure_after_r2scan": {"lattice_angstrom": [[11.83, -0.034, -0.211], [-0.034, 11.692, 0.049], [-0.211, 0.049, 12.297]], "sites_fractional": [["O", 0.1343, 0.3346, 0.9679], ["Sc", 0.1705, 0.616, 0.2379], ["O", 0.3123, 0.7349, 0.9817], ["O", 0.9899, 0.3946, 0.3617], ["Si", 0.1044, 0.2648, 0.8623], ["O", 0.6136, 0.9177, 0.7879], ["Si", 0.8206, 0.8224, 0.9743], ["O", 0.6774, 0.6391, 0.4563], ["Si", 0.4234, 0.5872, 0.6978], ["O", 0.3061, 0.7111, 0.2912], ["O", 0.1746, 0.8702, 0.2259], ["Si", 0.6291, 0.5497, 0.1244], ["O", 0.3622, 0.9418, 0.3347], ["Si", 0.6309, 0.9038, 0.3738], ["O", 0.698, 0.8856, 0.9914], ["O", 0.6116, 0.8559, 0.2512], ["Si", 0.1487, 0.8743, 0.7388], ["Si", 0.9187, 0.1653, 0.5639], ["O", 0.9614, 0.8706, 0.2791], ["Si", 0.1384, 0.1687, 0.268], ["O", 0.1009, 0.0497, 0.3279], ["O", 0.2264, 0.1465, 0.1718], ["O", 0.5809, 0.8357, 0.4735], ["O", 0.8491, 0.7069, 0.046], ["O", 0.2133, 0.9417, 0.985], ["Si", 0.0473, 0.3509, 0.6339], ["O", 0.5413, 0.1834, 0.619], ["O", 0.3046, 0.5947, 0.6231], ["Si", 0.2013, 0.5434, 0.5509], ["O", 0.9204, 0.0314, 0.5282], ["O", 0.7952, 0.4647, 0.4092], ["Si", 0.8399, 0.4182, 0.0393], ["O", 0.1168, 0.8434, 0.6121], ["O", 0.9418, 0.8001, 0.4826], ["O", 0.3952, 0.1187, 0.0414], ["O", 0.3609, 0.3178, 0.1172], ["O", 0.3745, 0.8597, 0.1431], ["Si", 0.9518, 0.7524, 0.3457], ["Si", 0.3059, 0.8421, 0.2586], ["O", 0.3823, 0.3646, 0.4991], ["O", 0.5138, 0.4748, 0.1198], ["Si", 0.5779, 0.5821, 0.5245], ["Si", 0.3739, 0.4738, 0.4132], ["O", 0.2439, 0.5228, 0.4271], ["Sc", 0.1559, 0.4887, 0.0227], ["Sc", 0.2515, 0.2485, 0.5058], ["Si", 0.0014, 0.3717, 0.2316], ["O", 0.8384, 0.6793, 0.3253], ["O", 0.0281, 0.8849, 0.8003], ["O", 0.3236, 0.1483, 0.6391], ["O", 0.9458, 0.4188, 0.5712], ["Sc", 0.8574, 0.1986, 0.8403], ["O", 0.0599, 0.676, 0.3397], ["O", 0.0405, 0.343, 0.7644], ["Si", 0.4454, 0.0931, 0.5865], ["Sc", 0.5157, 0.3492, 0.6183], ["O", 0.785, 0.0555, 0.8681], ["O", 0.0011, 0.6839, 0.8924], ["O", 0.0557, 0.2214, 0.5777], ["O", 0.6707, 0.5538, 0.2519], ["Sc", 0.564, 0.83, 0.1039], ["Si", 0.7461, 0.5832, 0.3583], ["O", 0.0322, 0.2386, 0.2193], ["Si", 0.3192, 0.8657, 0.0174], ["Si", 0.3901, 0.4449, 0.1609], ["O", 0.2155, 0.2158, 0.8047], ["O", 0.451, 0.4557, 0.7189], ["O", 0.167, 0.4108, 0.5936], ["O", 0.2017, 0.2443, 0.3625], ["O", 0.8665, 0.1913, 0.6781], ["O", 0.7219, 0.4868, 0.0517], ["O", 0.0802, 0.6528, 0.0903], ["O", 0.8818, 0.3849, 0.1637], ["Si", 0.3533, 0.1848, 0.1466], ["Si", 0.2827, 0.6736, 0.8665], ["O", 0.9481, 0.716, 0.6829], ["O", 0.4654, 0.5691, 0.4464], ["O", 0.3915, 0.12, 0.4604], ["O", 0.2911, 0.5312, 0.1226], ["O", 0.7687, 0.9254, 0.3971], ["Si", 0.454, 0.054, 0.9455], ["O", 0.0998, 0.4554, 0.1919], ["Si", 0.0649, 0.9514, 0.2386], ["Sc", 0.5964, 0.8577, 0.6343], ["O", 0.4031, 0.6575, 0.8066], ["Si", 0.9668, 0.644, 0.0145], ["O", 0.037, 0.0231, 0.1316], ["Si", 0.8389, 0.9191, 0.511], ["O", 0.2185, 0.7701, 0.7894], ["O", 0.4394, 0.9158, 0.9676], ["O", 0.2138, 0.5596, 0.8868], ["O", 0.7684, 0.8831, 0.6114], ["Si", 0.2829, 0.1099, 0.7603], ["O", 0.8617, 0.2455, 0.4666], ["O", 0.5296, 0.6547, 0.6316], ["Si", 0.6719, 0.9844, 0.8855], ["O", 0.9263, 0.9019, 0.9935], ["O", 0.6201, 0.4581, 0.5641], ["O", 0.4627, 0.964, 0.6149], ["O", 0.5987, 0.6761, 0.0801], ["Si", 0.8937, 0.3806, 0.4501], ["O", 0.5875, 0.0737, 0.946], ["O", 0.092, 0.6254, 0.5532], ["Sc", 0.0532, 0.0021, 0.9791], ["O", 0.5705, 0.0309, 0.3736], ["O", 0.3965, 0.0886, 0.8303], ["Si", 0.4387, 0.0566, 0.3511], ["O", 0.0215, 0.1554, 0.8872], ["O", 0.3903, 0.4335, 0.2926], ["O", 0.9424, 0.5072, 0.0017], ["Si", 0.0283, 0.7419, 0.5826], ["O", 0.8179, 0.7909, 0.8432], ["O", 0.8305, 0.3193, 0.9503], ["Si", 0.9447, 0.7702, 0.8039], ["O", 0.431, 0.1467, 0.2513], ["O", 0.2065, 0.9976, 0.7458]]}, "run_times": ["r²SCAN and HSE06 on the channel's crystal in our DFT code (8 atoms): 26 s on 16 vCPUs (Intel Xeon).", "melt, quench and vibrations of the glass with PET-MAD, 6 runs (116 atoms): 1,742 to 3,213 s each on 4 vCPUs (AMD EPYC, Intel Xeon).", "r²SCAN relaxation of the glass in our DFT code, 6 runs (116 atoms): 104 to 599 s each on 16 vCPUs (AMD EPYC, Intel Xeon).", "levels of the glass in our DFT code, once with HSE06 and twice with dielectric-dependent PBE0, 6 runs (116 atoms): 260 to 508 s each on 16 vCPUs (AMD EPYC, Intel Xeon).", "melt and quench of the insulator on the channel with PET-MAD, 10 runs (220 atoms): 577 to 1,751 s each on 16 vCPUs (AMD EPYC, Intel Xeon).", "r²SCAN relaxation of the stack in our DFT code, 10 runs (220 atoms): 93 to 541 s each on 16 vCPUs (AMD EPYC, Intel Xeon)."]}